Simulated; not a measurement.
{"title": "Diffusion of Ti through NbB₂, by Nb vacancies", "series": ["Guests in NbB₂, on the Nb site", "Ti in conducting borides, oxides and phosphides, on a metal's site"], "method": "Plane-wave PAW DFT in our DFT code, in a neutral periodic cell of the ideal crystal, of fixed size, at 0 K, with no zero-point energy or spin–orbit coupling. The learned potential PET-OMat-S 1.0 proposed starting structures, and gives none of the values. r²SCAN relaxed them with quicker settings: a 2×2×2 k-mesh, a smearing of 0.2 eV, coarser grids, larger cores for a host's late metals, and plane waves that fade out around 390 eV. r²SCAN's energies are single points at those structures, on a 6×6×5 mesh (interpolated from a coarser one) with that cutoff at 390 eV and a search for lower electronic and magnetic states, and are extrapolated from a smearing of 0.1 eV to none. PBEsol, RPBE and optB86b-vdW gave single points on the coarse mesh, with spin only where r²SCAN has moments and with those structures stretched to each one's own lattice, and take r²SCAN's correction for the mesh. ", "search": "The potential found 7 forms and tried 30 paths between them. r²SCAN then made 8 relaxations, screened the saddles that could matter by single points, and made 4 climbing-image elastic bands, from bent starts. No saddle's vibrations were calculated. The search allows one vacancy, within 5.6 Å of the guest, and at most one host atom on a wrong site, so it leaves out clusters of vacancies. This is diffusion through the perfect lattice, while in a real film grain boundaries are often much faster.", "definitions": "The migration barrier is the highest saddle of the lowest path found on which the guest can travel without end, over the defect's lowest form. The pair has to travel as a whole, so the vacancy must also get round the guest, or leave it and come back. A binding energy is positive where the two attract. The activation energies are the highest saddle over the lone guest on its site, with and without the cost of making the vacancy, and hold at low temperature while few guests are paired. But where a vacancy costs less than the binding energy, most guests on these sites are paired in equilibrium, so the one with equilibrium vacancies counts from the pair, and equals the migration barrier. Clusters aren't allowed for. A guest that prefers another sort of site has to pay that difference too. A removed host atom joins its own pure element (body-centred cubic Nb; α-rhombohedral B), so energies for different sites aren't for one equilibrium. A relaxation volume is by how much the defect would swell the crystal at a fixed shape (which the bulk modulus also assumes), and directions are on the conventional cell's three axes.", "known_errors": "Against measurements, the main method's activation energies with equilibrium vacancies, taken at a pure element's chemical potential or midway between the two and not at these records' narrower limits, were 51% off on average (2.25 eV, and at worst 101% too high, for Mo in MoSi₂) for 10 cases in TiC, ZrC, NbC, NiAl, MoSi₂, TiSi₂, CoSi₂ and TiN, and 9 were too high. That misses our mark for the values. The other functionals erred alike. The cell's size and the search's limits explain a part. The rest, which wasn't tested, is probably that real samples are off stoichiometry, and diffuse by clusters of defects or along boundaries. So diffusion in a real film may be many decades faster. The barrier wasn't checked apart from the other terms. In tests, a final mesh 1.6 times as dense moved 9 barriers by 0.01 eV on average (0.4% of their size, and 0.03 eV at most), and 21 vacancies' formation energies by 0.03 eV on average (1.4% of their size, and 0.13 eV at most). Cells of twice the size moved 14 barriers by 0.09 eV on average (3.0% of their size, and 0.39 eV at most), and 12 vacancies' formation energies by 0.07 eV on average (2.3% of their size, and 0.29 eV at most). VASP in our DFT code's place moved 7 barriers by 0.01 eV on average (0.3% of their size, and 0.02 eV at most), and 4 vacancies' formation energies by 0.01 eV on average (0.3% of their size, and 0.02 eV at most). The search can miss a lower path or form. Of 53 routes that a test searched again, twice as hard and with other potentials, 4 ended with a saddle or a resting form over 0.1 eV lower, and 2 with one that much higher, by up to 23% of the barrier. Binding energies are less sure in proportion. The denser mesh moved 7 of them by 0.03 eV on average (9% of their size, and 0.06 eV at most), and the larger cells moved 10 by 0.04 eV (10%, and 0.14 eV at most).", "host": {"name": "NbB₂", "structure": "AlB₂ type", "space_group": "P6/mmm (191)", "r²SCAN lattice constants, Å": [3.102, 3.102, 3.324], "r²SCAN bulk modulus, GPa": 297, "supercell": "192 sites, at least 12.41 Å from their images", "formation energy, eV per atom": {"r²SCAN": -0.75, "PBEsol": -0.79, "RPBE": -0.71, "optB86b-vdW": -0.74}, "r²SCAN mean Bader charges, e": {"Nb": 1.42, "B": -0.71}}, "values": {"migration barrier, eV": {"r²SCAN": 6.07, "PBEsol": 6.37, "RPBE": 5.94, "optB86b-vdW": 6.04}, "vacancy's formation energy, eV": {"against pure Nb": {"r²SCAN": 1.35, "PBEsol": 1.87, "RPBE": 1.36, "optB86b-vdW": 1.57}}, "binding energy of the lowest pair, eV": {"r²SCAN": 0.0, "PBEsol": 0.0, "RPBE": 0.0, "optB86b-vdW": 0.0}, "activation energy at a fixed concentration of vacancies, eV": {"r²SCAN": 6.07, "PBEsol": 6.37, "RPBE": 5.94, "optB86b-vdW": 6.04}, "r²SCAN binding energy of a pair 5.37 Å apart, eV": 0.0, "the path's highest hop that moves the guest": {"in which": "the guest moves 3.07 Å", "its top over the lowest pair, eV": {"r²SCAN": 5.1, "PBEsol": 5.34, "RPBE": 4.94, "optB86b-vdW": 5.1}}, "directions": "That barrier is for travel within the (0 0 1) plane or any equivalent. A vacancy that goes further than 5.6 Å from the guest wasn't tried, and might open more directions at that barrier.", "migration barrier in all three dimensions (an upper bound), eV": {"r²SCAN": 8.45, "PBEsol": 8.78, "RPBE": 8.13, "optB86b-vdW": 8.44}, "agreement": "r²SCAN, PBEsol, RPBE and optB86b-vdW put the migration barrier from 5.94 to 6.37 eV, a spread of 7% of r²SCAN's value."}, "rates": {"about": "Each is log₁₀ of a rate in s⁻¹, as ν exp(−E/kT) with that functional's energy. ν is 5.7 THz, the frequency in a sine-shaped well of the limiting hop's r²SCAN height, length and mass. That leaves out the entropy and the number of equivalent hops, which can add two or more decades, and an error of 0.1 eV is 0.75 decades at 400 °C.", "one pair's passages over the highest saddle": {"100 °C": {"r²SCAN": -69.3, "PBEsol": -73.3, "RPBE": -67.5, "optB86b-vdW": -68.8}, "400 °C": {"r²SCAN": -32.7, "PBEsol": -34.9, "RPBE": -31.7, "optB86b-vdW": -32.4}, "800 °C": {"r²SCAN": -15.8, "PBEsol": -17.2, "RPBE": -15.1, "optB86b-vdW": -15.6}}}, "the lowest form, in r²SCAN": {"form": "The guest is on a site of Nb, 0.01 Å from its centre. Empty site: Nb (5.4 Å from the guest).", "guest's nearest atoms' distances, Å": {"B": [2.42, 2.42, 2.42, 2.42, 2.42, 2.42, 2.42, 2.42, 2.42, 2.42, 2.42, 2.42], "Nb": [3.1, 3.1, 3.1, 3.1, 3.11, 3.11]}, "guest's Bader charge, e": 1.52, "guest's Bader volume, Å³": 8.5, "guest's moment, μB": 0.0, "relaxation volume, Å³": -6.5, "atoms around the guest (x y z from it, Å)": "B -1.54 -0.89 1.64; B 1.54 -0.89 1.64; B -1.54 -0.89 -1.64; B 1.54 -0.89 -1.64; B -1.54 0.89 1.64; B 1.54 0.89 1.64; B -1.54 0.89 -1.64; B 1.54 0.89 -1.64; B 0.00 1.78 1.64; B 0.00 1.78 -1.64; B 0.00 -1.79 1.64; B 0.00 -1.79 -1.64; Nb -3.10 0.01 0.00; Nb 3.10 0.01 0.00; Nb -1.55 -2.69 0.00; Nb 1.55 -2.69 0.00; Nb -1.55 2.69 0.00; Nb 1.55 2.69 0.00; Nb 0.00 0.00 3.32; Nb 0.00 0.00 -3.32"}, "the highest saddle, in r²SCAN": {"on a hop in which": "an atom of Nb moves 3.07 Å", "that atom's nearest atoms' distances, Å": {"B": [2.11, 2.11, 2.18, 2.19, 2.69, 2.7, 2.7, 2.71], "Ti": [2.63]}, "guest's nearest atoms' distances, Å": {"B": [2.34, 2.34, 2.37, 2.37, 2.37, 2.37, 2.45, 2.45, 2.46, 2.46, 2.71, 2.72], "Nb": [2.63, 3.01, 3.01]}, "guest's Bader charge, e": 1.43, "guest's Bader volume, Å³": 8.6, "guest's moment, μB": 0.0, "relaxation volume, Å³": 0.4, "atoms around the guest (x y z from it, Å)": "B -1.43 0.83 1.66; B -1.43 0.83 -1.66; B 0.12 1.70 1.65; B -1.41 -0.95 1.65; B 0.12 1.70 -1.66; B -1.41 -0.95 -1.65; B 0.17 -1.85 1.60; B 1.69 0.77 1.61; B 0.18 -1.85 -1.61; B 1.69 0.77 -1.61; Nb 2.29 -1.31 -0.01; B 1.62 -0.93 1.96; B 1.62 -0.93 -1.97; Nb -1.45 2.64 0.00; Nb -3.01 -0.07 0.00; Nb 1.67 2.58 0.00; Nb -1.40 -2.74 0.00; Nb 0.09 -0.05 3.39; Nb 0.09 -0.05 -3.39"}, "path": {"about": "Energies here are r²SCAN's with the quicker settings, over form A, which is the lowest with the final ones. These hops can be repeated without end, and each round advances the guest by 1.55 Å along [1 0 0] on average.", "forms": {"A": {"energy, eV": 0.0, "form": "The guest is on a site of Nb, 0.01 Å from its centre. Empty site: Nb (5.4 Å from the guest)."}, "B": {"energy, eV": 0.16, "form": "The guest is on a site of Nb, 0.02 Å from its centre. Empty site: Nb (3.1 Å from the guest)."}}, "hops": [{"from": "B", "to": "B", "in which": "an atom of Nb moves 3.07 Å", "top, eV": 6.06}, {"from": "B", "to": "B", "in which": "the guest moves 3.07 Å", "top, eV": 5.09}]}, "notes_on_the_results": {"doubts": ["In r²SCAN this ideal crystal would gain by forming vacancies at any chemical potentials, so a real one probably differs from it, and nothing is given for an equilibrium."]}, "run_times": ["r²SCAN relaxation of the perfect supercell, in our DFT code (192 atoms): 84 s on 16 vCPUs (AMD EPYC).", "r²SCAN single points at the full cutoff, on the fine mesh with a search for lower electronic states, and on the coarse mesh, in our DFT code, 2 runs (191 to 192 atoms): 730 to 821 s each on 16 vCPUs (AMD EPYC).", "single points in PBEsol, RPBE, optB86b-vdW, in our DFT code, 2 runs (191 to 192 atoms): 158 to 238 s each on 8 vCPUs (AMD EPYC).", "relaxations of a reference crystal or molecule in each functional, in our DFT code, 8 runs (1 to 36 atoms): 5 to 49 s each on 8 vCPUs (AMD EPYC).", "a search for forms and paths with the learned potential PET-OMat-S 1.0, which only proposes structures (191 atoms): 1,311 s on 8 vCPUs (AMD EPYC).", "a stretch of the search for the lowest path, which is many r²SCAN relaxations and elastic bands, in our DFT code (191 atoms): 277 s on one H100.", "r²SCAN single points at the full cutoff, on the fine mesh with a search for lower electronic states, and on the coarse mesh, in our DFT code, 7 runs (191 to 192 atoms): 26 to 43 s each on one H100.", "single points in PBEsol, RPBE, optB86b-vdW, in our DFT code, 2 runs (191 to 192 atoms): 18 to 79 s each on one H100.", "single points in HSE06, in our DFT code (191 atoms): 96 s on one H100.", "a search for single sites' forms with the learned potential PET-OMat-S 1.0, which only proposes structures, 2 runs (191 to 192 atoms): 98 to 722 s each on 4 vCPUs (AMD EPYC, Intel Xeon).", "r²SCAN relaxations of one site, in our DFT code, 2 runs (191 to 192 atoms): 99 to 278 s each on 8 vCPUs (AMD EPYC)."]}